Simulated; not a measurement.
{"material": "RhTe on GaN(000-1)", "family": "contacts to nitride semiconductors", "design": {"semiconductor": "GaN", "face": "(000-1)", "contact": "RhTe"}, "name": "RhTe on GaN(000-1)", "semiconductor": "GaN", "semiconductor_face": "(000-1)", "contact": "RhTe", "contact_structure": "relaxed from COD 4124647", "contact_space_group": "P6_3/mmc", "spin": "none, so any magnetic order is left out", "terminating_element": null, "segregated_element": null, "method": "Periodic cells of alternating semiconductor and contact, each with two interfaces and its own orientation of the contact, which takes the strain. The learned potential PET-MAD chose each cell's endings and arrangement. Our DFT code then relaxed all but the semiconductor's middle in r²SCAN (PAW, 480 eV). A barrier joins r²SCAN's Fermi level to the bulk's HSE06 band edges through the electrostatic potential in that middle, with spin–orbit coupling in the valence edge. It is the named face's, and the interface energy is the mean of that face's and the opposite one's. The interface energy is against the bulk semiconductor and the strained contact, whose strain energy is the learned potential's, at the chemical potentials given, which are in the middle of any range that is left free, and against the pure element for any added atoms. That with no reservoir has each cell at the potentials that favour it least, of those that the two crystals allow. A relaxation has settled once its forces are under 0.12 eV/Å and the next step promises under 0.03 eV, or once they are under 0.35 eV/Å and two steps have gained under 0.03 eV.", "check_against_measurements": {"summary": "This method failed its comparison with measurements on such contacts. Against published electron barriers of 13 contacts on GaN and AlN, it was 1.16 eV off (root mean square), though studies of n-type and p-type layers differ by more than that among themselves. Within one study, the difference between two contacts was 1.00 eV off, which is worse than the 0.42 eV of predicting none. AlGaN₂, BN, most compounds and interface energies are unchecked. That comparison came before the search was made to favour stoichiometric faces, and a rerun of most of its cases was still worse than predicting none. The calculated gaps of GaN and AlN are 3.15 and 5.61 eV, against a measured 3.43 (Liu et al., MRS Proceedings) and 6.02 (Physical Review B 82, 075208, 2010). So these values are this method's, and aren't known to be a real contact's.", "properties": {}}, "notes": ["with one cell, the barrier is that of the arrangement found, and another search could give a different one", "on this polar face the barrier is rough, as the potential's slope in the semiconductor's middle is followed in a straight line to the face", "every interface is clean and at 0 K; the search lets the outer 3 to 4 Å of each crystal mix, which for a reactive metal can take up most or all of the contact, as that may be only 11 Å thick", "the search is short and can miss the lowest arrangement, and the barriers have no image lowering or band bending", "the k-mesh is shifted to leave out the zone's centre, so states at a band's very edge aren't sampled; a negative barrier means that the Fermi level lies in the band, and its size is rough", "VASP supplied the band edges' small steps from the k-mesh to the true extrema, and the spin–orbit shift", "in choosing the cells, any more or less N than a stoichiometric face has was priced at whichever end of the semiconductor's range of chemical potentials favours it least", "the search could add or remove outer atoms, so the element that meets the contact needn't be the one that usually ends this face"], "electron_barrier_eV": 1.07, "hole_barrier_eV": 2.08, "hse06_band_gap_eV": 3.15, "interface_energy_J_per_m2": 1.42, "interface_energy_with_no_reservoir_J_per_m2": 1.47, "values_are": "means over the cells", "cells_without_a_result": 0, "barrier_standard_error_eV": 0.27, "barrier_standard_error_is": "from the 0.27 eV by which such a contact's cells usually scatter", "chemical_potentials_against_the_elements_eV": {"Ga": -0.65, "N": -0.65, "Rh": -0.34, "Te": -0.34}, "cells": [{"contact_face": "(0001)", "contact_strains_percent": [4.9, 4.9], "area_angstrom2": 61.6, "formula": "Ga63N63Rh23Te24", "electron_barrier_eV": 1.07, "hole_barrier_eV": 2.08, "interface_energy_J_per_m2": 1.42, "rough_electron_barrier_at_the_opposite_face_eV": 0.62, "k_mesh": [4, 4, 1], "largest_force_eV_per_angstrom": 0.099, "relaxation_settled": true, "thickest_mixed_layer_angstrom": 0.0, "contact_atoms": 47, "contact_atoms_over_3.6_angstrom_from_the_semiconductors": 34, "structure_from_the_learned_potential": {"lattice_angstrom": [[6.377, 5.523, 0.0], [-7.971, 2.761, 0.0], [1.889, -0.936, 39.923]], "species": ["Te", "Te", "Te", "Te", "Rh", "Rh", "Rh", "Rh", "Rh", "Te", "Te", "Te", "Te", "Ga", "Ga", "Ga", "Ga", "Ga", "Ga", "Ga", "N", "N", "N", "N", "N", "N", "N", "Ga", "Ga", "Ga", "Ga", "Ga", "Ga", "Ga", "N", "N", "N", "N", "N", "N", "N", "Ga", "Ga", "Ga", "Ga", "Ga", "Ga", "Ga", "N", "N", "N", "N", "N", "N", "N", "Ga", "Ga", "Ga", "Ga", "Ga", "Ga", "Ga", "N", "N", "N", "N", "N", "N", "N", "Ga", "Ga", "Ga", "Ga", "Ga", "Ga", "Ga", "N", "N", "N", "N", "N", "N", "N", "Ga", "Ga", "Ga", "Ga", "Ga", "Ga", "Ga", "N", "N", "N", "N", "N", "N", "N", "Ga", "Ga", "Ga", "Ga", "Ga", "Ga", "Ga", "N", "N", "N", "N", "N", "N", "N", "Ga", "Ga", "Ga", "Ga", "Ga", "Ga", "Ga", "N", "N", "N", "N", "N", "N", "N", "Ga", "Ga", "Ga", "Ga", "Ga", "Ga", "Ga", "N", "N", "N", "N", "N", "N", "N", "Rh", "Te", "Te", "Rh", "Te", "Te", "Rh", "Rh", "Rh", "Rh", "Te", "Te", "Te", "Te", "Rh", "Rh", "Rh", "Rh", "Te", "Te", "Te", "Te", "Rh", "Rh", "Rh", "Rh", "Te", "Te", "Te", "Te", "Rh", "Rh", "Rh", "Rh"], "cartesian_positions_angstrom": [[-2.76, 2.794, -16.166], [0.468, 5.582, -16.104], [1.25, 1.6, -16.104], [4.385, 4.129, -15.97], [-2.212, 4.915, -14.744], [-1.306, 0.929, -14.764], [2.146, 3.728, -14.534], [0.185, 5.586, -13.391], [-4.993, 2.527, -13.216], [-0.766, 3.146, -13.288], [2.879, 5.915, -13.256], [-1.198, 7.79, -13.249], [-4.226, 4.945, -13.157], [0.026, 5.541, -10.901], [-4.786, 2.718, -10.818], [-1.569, 2.781, -10.695], [-1.594, 8.245, -10.67], [3.176, 5.545, -10.629], [-3.209, 5.496, -10.657], [1.581, 2.762, -10.368], [-3.19, 3.649, -10.086], [-1.576, 0.929, -10.094], [-1.602, 6.398, -10.08], [1.578, 6.439, -10.037], [-6.371, 3.664, -10.06], [-0.0, 3.716, -10.038], [3.191, 3.698, -10.036], [1.58, 6.442, -8.097], [-3.197, 3.661, -8.101], [-1.589, 6.419, -8.104], [-1.584, 0.925, -8.087], [-6.37, 3.651, -8.06], [-0.017, 3.71, -8.057], [3.207, 3.694, -8.027], [1.591, 2.756, -7.491], [-1.599, 8.265, -7.484], [-1.597, 2.759, -7.476], [-3.184, 5.503, -7.477], [3.193, 5.537, -7.473], [-4.779, 2.752, -7.46], [-0.002, 5.531, -7.449], [-4.78, 2.759, -5.495], [-3.183, 5.515, -5.5], [-1.595, 2.76, -5.499], [0.001, 5.527, -5.489], [-0.002, -0.006, -5.504], [1.593, 2.759, -5.501], [3.189, 5.528, -5.498], [-6.379, 3.68, -4.887], [3.19, 3.68, -4.891], [-3.188, 3.678, -4.878], [-1.598, 6.442, -4.878], [-1.592, 0.919, -4.882], [0.0, 3.68, -4.884], [1.596, 6.442, -4.875], [-6.377, 3.682, -2.917], [3.188, 3.682, -2.917], [-3.188, 3.682, -2.917], [-1.594, 6.443, -2.917], [-1.594, 0.92, -2.917], [0.0, 3.682, -2.917], [1.594, 6.443, -2.917], [-4.783, 2.761, -2.277], [-3.188, 5.522, -2.277], [-1.594, 2.761, -2.277], [0.0, 5.522, -2.277], [0.0, 0.0, -2.277], [1.594, 2.761, -2.277], [3.188, 5.522, -2.277], [-4.783, 2.761, -0.32], [-3.188, 5.522, -0.32], [-1.594, 2.761, -0.32], [0.0, 5.522, -0.32], [0.0, 0.0, -0.32], [1.594, 2.761, -0.32], [3.188, 5.522, -0.32], [-6.377, 3.682, 0.32], [3.188, 3.682, 0.32], [-3.188, 3.682, 0.32], [-1.594, 6.443, 0.32], [-1.594, 0.92, 0.32], [0.0, 3.682, 0.32], [1.594, 6.443, 0.32], [-6.377, 3.682, 2.277], [3.188, 3.682, 2.277], [-3.188, 3.682, 2.277], [-1.594, 6.443, 2.277], [-1.594, 0.92, 2.277], [0.0, 3.682, 2.277], [1.594, 6.443, 2.277], [-4.783, 2.761, 2.917], [-3.188, 5.522, 2.917], [-1.594, 2.761, 2.917], [0.0, 5.522, 2.917], [0.0, 0.0, 2.917], [1.594, 2.761, 2.917], [3.188, 5.522, 2.917], [-4.782, 2.766, 4.862], [-3.189, 5.526, 4.863], [-1.596, 2.764, 4.863], [-0.002, 5.527, 4.867], [-0.001, 0.002, 4.863], [1.596, 2.765, 4.866], [3.195, 5.524, 4.864], [-6.38, 3.682, 5.503], [3.193, 3.685, 5.519], [-3.189, 3.687, 5.515], [-1.602, 6.447, 5.517], [-1.591, 0.924, 5.518], [-0.004, 3.681, 5.501], [1.6, 6.445, 5.497], [1.607, 6.45, 7.435], [-0.008, 3.678, 7.441], [-1.606, 6.446, 7.462], [-3.196, 3.685, 7.458], [3.191, 3.693, 7.464], [-6.38, 3.684, 7.444], [-1.581, 0.926, 7.464], [0.002, 5.528, 8.045], [-4.79, 2.764, 8.086], [1.595, 2.767, 8.074], [3.204, 5.54, 8.114], [-1.609, 2.766, 8.121], [-1.587, 8.279, 8.135], [-3.198, 5.517, 8.153], [0.062, 5.512, 9.962], [-4.853, 2.741, 10.026], [3.198, 5.607, 10.062], [1.579, 2.744, 10.014], [-1.603, 2.776, 10.072], [-7.904, 2.779, 10.088], [-3.227, 5.499, 10.1], [-0.002, 3.695, 10.584], [-1.524, 0.936, 10.737], [-1.585, 6.392, 10.662], [-6.347, 3.734, 10.726], [1.578, 6.447, 10.662], [3.169, 3.752, 10.662], [-3.244, 3.625, 10.753], [0.108, 3.708, 12.648], [-1.255, 5.856, 12.698], [2.75, 4.024, 12.751], [1.38, 6.294, 12.86], [-3.882, 3.242, 12.871], [-0.82, 1.27, 12.879], [1.805, 1.601, 12.965], [-3.327, 5.514, 14.126], [-0.985, 7.731, 14.268], [-2.763, 1.505, 14.444], [0.96, 6.32, 15.499], [1.632, 2.121, 15.581], [4.829, 4.976, 15.79], [-2.258, 3.695, 15.824], [-4.096, 5.414, 16.903], [0.155, 4.084, 16.797], [-7.135, 2.792, 16.991], [-3.315, 1.423, 17.072], [-1.356, 5.94, 18.38], [2.502, 4.578, 18.32], [-4.702, 3.222, 18.401], [-0.638, 1.847, 18.404], [-3.666, 5.479, 19.676], [0.262, 4.145, 19.682], [-6.957, 2.649, 19.752], [-2.937, 1.336, 19.799], [-2.318, 3.658, 21.16], [1.742, 2.397, 21.059], [0.938, 6.444, 21.146], [4.937, 5.071, 21.081], [-4.021, 5.657, 22.469], [0.11, 4.109, 22.451], [-7.109, 3.104, 22.418], [-3.283, 1.532, 22.667]]}, "structure_relaxed_in_r2scan": {"lattice_angstrom": [[6.377, 5.523, 0.0], [-7.971, 2.761, 0.0], [1.906, -1.086, 39.904]], "species": ["Te", "Te", "Te", "Te", "Rh", "Rh", "Rh", "Rh", "Rh", "Te", "Te", "Te", "Te", "Ga", "Ga", "Ga", "Ga", "Ga", "Ga", "Ga", "N", "N", "N", "N", "N", "N", "N", "Ga", "Ga", "Ga", "Ga", "Ga", "Ga", "Ga", "N", "N", "N", "N", "N", "N", "N", "Ga", "Ga", "Ga", "Ga", "Ga", "Ga", "Ga", "N", "N", "N", "N", "N", "N", "N", "Ga", "Ga", "Ga", "Ga", "Ga", "Ga", "Ga", "N", "N", "N", "N", "N", "N", "N", "Ga", "Ga", "Ga", "Ga", "Ga", "Ga", "Ga", "N", "N", "N", "N", "N", "N", "N", "Ga", "Ga", "Ga", "Ga", "Ga", "Ga", "Ga", "N", "N", "N", "N", "N", "N", "N", "Ga", "Ga", "Ga", "Ga", "Ga", "Ga", "Ga", "N", "N", "N", "N", "N", "N", "N", "Ga", "Ga", "Ga", "Ga", "Ga", "Ga", "Ga", "N", "N", "N", "N", "N", "N", "N", "Ga", "Ga", "Ga", "Ga", "Ga", "Ga", "Ga", "N", "N", "N", "N", "N", "N", "N", "Rh", "Te", "Te", "Rh", "Te", "Te", "Rh", "Rh", "Rh", "Rh", "Te", "Te", "Te", "Te", "Rh", "Rh", "Rh", "Rh", "Te", "Te", "Te", "Te", "Rh", "Rh", "Rh", "Rh", "Te", "Te", "Te", "Te", "Rh", "Rh", "Rh", "Rh"], "cartesian_positions_angstrom": [[-2.656, 2.82, -16.221], [0.574, 5.568, -16.128], [1.321, 1.583, -16.134], [4.503, 4.151, -16.081], [-2.166, 4.929, -14.722], [-1.286, 0.929, -14.75], [2.252, 3.852, -14.662], [0.222, 5.564, -13.374], [-4.993, 2.553, -13.2], [-0.776, 3.138, -13.258], [2.899, 5.995, -13.257], [-1.176, 7.768, -13.276], [-4.23, 4.978, -13.197], [0.031, 5.532, -10.899], [-4.784, 2.724, -10.819], [-1.586, 2.782, -10.726], [-1.605, 8.241, -10.711], [3.172, 5.551, -10.666], [-3.225, 5.493, -10.716], [1.571, 2.758, -10.433], [-3.196, 3.659, -10.067], [-1.58, 0.929, -10.078], [-1.613, 6.395, -10.088], [1.578, 6.441, -10.026], [-6.384, 3.662, -10.056], [-0.008, 3.71, -10.026], [3.178, 3.701, -10.036], [1.578, 6.443, -8.107], [-3.2, 3.667, -8.117], [-1.597, 6.418, -8.134], [-1.588, 0.926, -8.109], [-6.378, 3.656, -8.084], [-0.019, 3.706, -8.076], [3.197, 3.695, -8.06], [1.588, 2.758, -7.468], [-1.602, 8.265, -7.472], [-1.602, 2.76, -7.458], [-3.191, 5.511, -7.464], [3.191, 5.534, -7.457], [-4.786, 2.757, -7.451], [-0.009, 5.532, -7.441], [-4.784, 2.76, -5.504], [-3.188, 5.518, -5.51], [-1.598, 2.759, -5.506], [-0.004, 5.526, -5.499], [-0.005, -0.007, -5.514], [1.59, 2.758, -5.506], [3.188, 5.527, -5.505], [-6.382, 3.679, -4.873], [3.187, 3.68, -4.875], [-3.19, 3.68, -4.868], [-1.6, 6.442, -4.866], [-1.593, 0.919, -4.87], [-0.002, 3.681, -4.87], [1.593, 6.443, -4.866], [-6.377, 3.682, -2.917], [3.188, 3.682, -2.917], [-3.188, 3.682, -2.917], [-1.594, 6.443, -2.917], [-1.594, 0.92, -2.917], [0.0, 3.682, -2.917], [1.594, 6.443, -2.917], [-4.783, 2.761, -2.277], [-3.188, 5.522, -2.277], [-1.594, 2.761, -2.277], [0.0, 5.522, -2.277], [0.0, 0.0, -2.277], [1.594, 2.761, -2.277], [3.188, 5.522, -2.277], [-4.783, 2.761, -0.32], [-3.188, 5.522, -0.32], [-1.594, 2.761, -0.32], [0.0, 5.522, -0.32], [0.0, 0.0, -0.32], [1.594, 2.761, -0.32], [3.188, 5.522, -0.32], [-6.377, 3.682, 0.32], [3.188, 3.682, 0.32], [-3.188, 3.682, 0.32], [-1.594, 6.443, 0.32], [-1.594, 0.92, 0.32], [0.0, 3.682, 0.32], [1.594, 6.443, 0.32], [-6.377, 3.682, 2.277], [3.188, 3.682, 2.277], [-3.188, 3.682, 2.277], [-1.594, 6.443, 2.277], [-1.594, 0.92, 2.277], [0.0, 3.682, 2.277], [1.594, 6.443, 2.277], [-4.783, 2.761, 2.917], [-3.188, 5.522, 2.917], [-1.594, 2.761, 2.917], [0.0, 5.522, 2.917], [0.0, 0.0, 2.917], [1.594, 2.761, 2.917], [3.188, 5.522, 2.917], [-4.782, 2.769, 4.873], [-3.19, 5.53, 4.873], [-1.597, 2.766, 4.874], [-0.003, 5.53, 4.878], [-0.002, 0.005, 4.873], [1.595, 2.768, 4.876], [3.194, 5.528, 4.874], [-6.38, 3.686, 5.5], [3.191, 3.69, 5.512], [-3.19, 3.692, 5.509], [-1.603, 6.451, 5.513], [-1.59, 0.928, 5.515], [-0.004, 3.685, 5.496], [1.6, 6.45, 5.492], [1.607, 6.46, 7.445], [-0.008, 3.687, 7.452], [-1.609, 6.456, 7.476], [-3.198, 3.695, 7.469], [3.19, 3.702, 7.475], [-6.381, 3.69, 7.458], [-1.583, 0.933, 7.48], [0.003, 5.538, 8.03], [-4.79, 2.773, 8.077], [1.595, 2.776, 8.065], [3.199, 5.546, 8.106], [-1.608, 2.778, 8.101], [-1.586, 8.289, 8.13], [-3.202, 5.529, 8.147], [0.059, 5.53, 9.965], [-4.846, 2.759, 10.042], [3.196, 5.628, 10.078], [1.571, 2.756, 10.025], [-1.607, 2.792, 10.074], [-7.91, 2.785, 10.115], [-3.23, 5.511, 10.12], [-0.004, 3.715, 10.557], [-1.53, 0.957, 10.713], [-1.581, 6.397, 10.659], [-6.35, 3.742, 10.718], [1.574, 6.467, 10.652], [3.157, 3.767, 10.667], [-3.245, 3.65, 10.739], [0.126, 3.743, 12.642], [-1.277, 5.845, 12.71], [2.734, 4.042, 12.75], [1.381, 6.348, 12.874], [-3.886, 3.262, 12.912], [-0.825, 1.35, 12.88], [1.808, 1.591, 12.979], [-3.384, 5.536, 14.126], [-1.038, 7.765, 14.208], [-2.751, 1.575, 14.424], [0.888, 6.44, 15.524], [1.6, 2.22, 15.596], [4.811, 5.009, 15.82], [-2.292, 3.736, 15.887], [-4.137, 5.475, 16.918], [0.176, 4.227, 16.787], [-7.089, 2.86, 16.914], [-3.382, 1.441, 17.061], [-1.353, 5.923, 18.4], [2.434, 4.593, 18.314], [-4.772, 3.229, 18.351], [-0.67, 1.758, 18.428], [-3.652, 5.392, 19.636], [0.199, 4.063, 19.671], [-7.025, 2.647, 19.71], [-2.931, 1.17, 19.782], [-2.265, 3.549, 21.079], [1.757, 2.264, 21.023], [0.947, 6.364, 21.122], [4.95, 4.933, 21.064], [-3.926, 5.419, 22.395], [0.229, 3.938, 22.451], [-7.016, 2.924, 22.411], [-3.136, 1.33, 22.606]]}}], "run_times": ["structure search with the learned potential PET-MAD, 2 runs (172 to 173 atoms): 705 to 1,218 s each on 16 vCPUs (AMD EPYC).", "r²SCAN relaxation in our DFT code (173 atoms): 330 s on 16 vCPUs (AMD EPYC).", "r²SCAN single point in our DFT code (173 atoms): 912 s on 16 vCPUs (AMD EPYC)."]}